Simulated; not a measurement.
{"formula": "Li3MnSc2S6", "space_group": "C2/m", "property": "band gap", "method": {"name": "HSE06, without phonons or spin–orbit coupling", "program": "dft", "known_error": "In our tests on 44 magnetic insulators of 3d metals, HSE06 missed the measured gap, mostly an edge of absorption, by 0.7 eV on average, and was usually too wide."}, "notes": ["The least direct gap is taken within one spin.", "HSE06's band edges were sought on its k-mesh, at points where the ground state's bands lie at or near their edges, and where its own levels pointed to a narrower gap. So a place that symmetry doesn't fix is usually taken from those bands, and is only rough.", "HSE06 can hold up moments and open a false gap in a compound that is really a metal, as many with one d electron or a mixed valence are.", "Coordinates of k are in the reciprocal axes of the conventional cell.", "The remaining notes are on the crystal's structure and ground state.", "Without a U, r²SCAN can turn an insulating sulfide or selenide with moments into a metal, as r²SCAN did GaV₄S₈ in our tests, though most such metals had no gap in HSE06 either.", "r²SCAN can give a metal moments that are too large, or that the real one lacks, and can choose the wrong order."], "caution": "The crystal's structure or ground state is in some doubt; see the notes after the results.", "values": {"band_gap_eV": 0.28, "gap_type": "indirect", "valence_top_at": "zone-boundary point k = (0, 1, 0)", "conduction_bottom_at": "near k = (0.31, 0, −0.24)", "least_direct_gap_eV": 0.55, "least_direct_gap_at": "zone-boundary point k = (0, 1, 0)"}, "structure": {"cell": {"a": 6.266, "b": 10.985, "c": 6.385, "beta": 108.41}, "sites": [["Li", "2a", 0, 0, 0], ["Li", "4g", 0, 0.3326, 0], ["Mn", "2d", 0, 0.5, 0.5], ["Sc", "4h", 0, 0.1692, 0.5], ["S", "4i", 0.2621, 0, 0.727], ["S", "8j", 0.2459, 0.3369, 0.7422]], "relaxed_in": "r²SCAN", "starting_structure": "a calculated one from the Alexandria database"}, "ground_state": {"method": "r²SCAN", "program": "dft", "energy_above_hull_meV_per_atom": 28, "band_gap_eV": 0.0, "magnetic_order": "ferromagnetic", "kind_of_order_is_decided_in_this_method": false}, "notes_on_the_results": {"notes": ["Both edges belong to the majority spin.", "The remaining notes are on the crystal's structure and ground state.", "The magnetic order is undecided, since the lowest states are too close to rank with confidence."]}, "run_times": {"this_property": ["HSE06 single point with band energies, 3 runs (12 atoms, 80 k-points, spin-polarised): from 36 s (bands at 5 k-points) to 83 s (bands at 8 k-points) on 16 vCPUs, summing to 2.6 min.", "PBEsol+U single point, 2 runs (12 atoms, 18 k-points, spin-polarised): 11 to 13 s each on 4 vCPUs (Intel Xeon).", "PBEsol+U search for the lowest filling of the orbitals (12 atoms, 18 k-points, spin-polarised, light settings): 9 s on 4 vCPUs (Intel Xeon).", "Together these used 44 vCPU-minutes."]}}